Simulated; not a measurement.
{"material": "amorphous Sb₃₈Te₃₄Se₂₈", "family": "selector and phase-change alloys", "design": {"base": "Te", "second": "Se", "second_percent": 28, "third": "Sb", "third_percent": 38, "fourth": null, "fourth_percent": 0}, "nominal_atomic_percent": {"Sb": 38.0, "Se": 28.0, "Te": 34.0}, "method": "One cell of this glass, which learned potentials quenched from the melt and DFT then relaxed. One cell's values scatter about the glass's. The melts were cooled under a load, which was chosen to bring six trial glasses near their measured densities. So fast a quench leaves more disorder than a real glass has, and the composition may really crystallise or unmix. VASP then calculated the cells in r²SCAN+rVV10 at one k-point, without spin. A cell counts as relaxed if no force is over 0.15 eV/Å. A learned potential proposes how the ions follow a strain or a field, and directions in which it slides are pinned. That can leave one cell's modulus a fifth too high. The moduli are Voigt's averages, an upper bound. Neighbours are counted within 0.4 Å of the sum of their covalent radii but not across four-membered rings, and their means are over the atoms. The mean bond length averages each kind of bond's median. The formation energy is from the elements' crystals and molecules, whose runs had their own cutoff and k-meshes, with no correction. The electrons' responses are plain r²SCAN's. The spectrum is of independent electrons on a finer mesh, with the empty bands raised by HSE06's shift. Tauc's line is fitted where α is 100,000 to 400,000 per cm. The index is at 1550 nm, from that spectrum alone. The index leaves out the defects' absorption, below the Tauc gap or under 0.25 eV in r²SCAN. A nearly gapless cell's index can be a fifth from the others'.", "check_against_measurements": {"summary": "Against measurements on chalcogenide films and glasses, this method's mean error, and its root-mean-square error in a change, were: density 3% low and 4% (32 cases, and 1 with no value); Young's modulus 14% low and 20% (32 cases); index 7% high and 11% (18 cases); dielectric constant κ 4% high and 24% (8 cases, and 2 with no value); Tauc gap 22% low and 29% (27 cases). Over amorphous materials of all sorts, they were 1% high and 2% for 50 bond lengths, and 1% high and 13% for 53 coordination numbers. Between like materials the Tauc gap did no better than predicting no change. There were too few cases to judge dielectric constant κ. No formation energy or thermal conductivity was compared.", "properties": {"density": {"bar": "met", "least_change_taken_as_resolved": "10%"}, "Young's modulus": {"bar": "missed, with an error in a change of 20%, against a bar of 13% and 44% for predicting no change", "least_change_taken_as_resolved": "22%"}, "refractive index": {"bar": "missed, with an error in a change of 11%, against a bar of 3.5% and 22% for predicting no change", "least_change_taken_as_resolved": "13%"}, "mean bond length": {"bar": "missed, with an error in a change of 2.7% among films, against a bar of 2% and 22% for predicting no change", "least_change_taken_as_resolved": "4%"}, "mean coordination number": {"bar": "missed, with an error in a change of 13% (15% among films), against a bar of 10% and 69% for predicting no change", "least_change_taken_as_resolved": "17%"}}, "failed": {"Tauc gap, between like materials": "an error in a change of 29%, against a bar of 9% and 24% for predicting no change"}}, "atoms_in_the_cell": {"Sb": 38, "Se": 28, "Te": 34}, "density_g_per_cm3": 5.681, "youngs_modulus_gpa": 23.879, "mean_coordination": 2.7, "mean_bond_length_angstrom": 2.818, "formation_energy_ev_per_atom": -0.086, "bulk_modulus_gpa": 19.375, "shear_modulus_gpa": 9.222, "failures": [], "structure_from_the_learned_potential": {"cubic_cell_side_angstrom": 14.694, "positions_angstrom": {"Sb": [[11.226, 2.337, 4.304], [3.294, 6.553, 7.237], [10.309, 7.261, 10.92], [6.53, 13.728, 0.424], [7.168, 9.301, 1.125], [7.356, 2.877, 8.866], [4.573, 11.377, 3.048], [11.322, 0.701, 7.719], [14.591, 5.501, 9.555], [2.01, 12.003, 9.331], [14.193, 14.214, 2.65], [7.456, 10.012, 11.805], [1.506, 8.045, 14.653], [1.117, 7.888, 10.905], [12.259, 10.31, 9.092], [0.084, 2.143, 13.919], [7.448, 4.641, 5.338], [10.699, 6.081, 2.935], [10.982, 0.477, 0.443], [8.971, 13.763, 6.346], [0.946, 0.92, 9.252], [6.072, 13.099, 9.39], [10.03, 11.951, 3.229], [0.6, 4.209, 5.583], [10.059, 10.263, 6.776], [14.306, 10.822, 13.216], [4.82, 6.368, 10.887], [10.192, 13.222, 10.862], [6.648, 2.802, 0.865], [2.949, 1.398, 1.825], [7.469, 1.433, 12.345], [1.974, 7.793, 4.089], [11.166, 5.058, 7.473], [8.038, 5.979, 13.149], [3.368, 13.836, 5.665], [11.427, 2.873, 11.595], [13.161, 9.324, 2.171], [2.672, 14.187, 12.406]], "Se": [[12.146, 7.568, 9.133], [3.652, 8.145, 9.364], [2.242, 12.094, 4.043], [0.583, 10.425, 1.045], [5.956, 4.939, 14.276], [12.854, 1.728, 1.888], [12.39, 4.762, 4.565], [0.123, 9.892, 8.93], [12.971, 0.795, 5.681], [12.144, 0.434, 12.802], [8.696, 12.212, 8.855], [8.538, 11.492, 0.923], [2.323, 4.376, 9.561], [5.655, 2.44, 10.795], [4.783, 3.591, 2.498], [3.71, 8.699, 5.814], [11.338, 12.358, 5.91], [7.285, 13.532, 12.504], [5.326, 10.927, 10.687], [12.299, 13.274, 9.286], [2.002, 1.99, 12.122], [9.91, 4.83, 9.928], [9.242, 1.184, 10.259], [3.544, 14.351, 9.918], [2.698, 5.236, 4.378], [5.029, 1.167, 14.162], [9.787, 2.893, 6.683], [1.131, 14.298, 0.618]], "Te": [[1.621, 3.743, 0.944], [8.034, 8.322, 9.627], [9.874, 3.737, 14.016], [5.985, 5.285, 7.852], [9.335, 6.894, 6.381], [13.146, 2.494, 9.031], [2.529, 5.862, 12.557], [4.474, 11.821, 0.24], [8.946, 3.912, 2.8], [5.59, 13.972, 3.616], [14.017, 10.257, 4.627], [7.804, 8.449, 3.795], [5.648, 8.149, 13.008], [13.593, 8.076, 12.855], [14.352, 6.705, 2.018], [3.697, 8.148, 1.844], [9.23, 14.653, 3.443], [0.174, 13.411, 11.221], [4.616, 11.722, 7.328], [6.39, 0.797, 7.179], [0.255, 6.757, 6.931], [2.317, 10.232, 12.549], [5.68, 2.361, 4.768], [12.091, 5.29, 0.555], [7.759, 11.307, 5.205], [12.127, 12.62, 0.985], [11.792, 8.536, 5.295], [9.366, 7.756, 0.209], [11.213, 10.518, 11.707], [0.684, 13.493, 7.271], [6.015, 6.319, 3.507], [2.468, 2.894, 7.408], [13.758, 4.482, 12.443], [1.43, 1.338, 4.244]]}}, "structure_relaxed_by_dft": {"cubic_cell_side_angstrom": 14.838, "positions_angstrom": {"Sb": [[11.402, 2.361, 4.381], [3.292, 6.595, 7.413], [10.377, 7.383, 10.969], [6.589, 13.877, 0.398], [7.175, 9.417, 1.15], [7.438, 2.957, 8.974], [4.716, 11.564, 3.095], [11.215, 0.747, 7.791], [14.769, 5.255, 9.859], [2.058, 12.154, 9.265], [14.392, 14.398, 2.661], [7.483, 10.147, 11.824], [1.449, 8.035, 0.066], [1.26, 7.931, 11.052], [12.441, 10.384, 9.178], [0.095, 1.933, 14.04], [7.497, 4.741, 5.358], [10.794, 6.054, 2.993], [11.082, 0.528, 0.487], [9.127, 13.869, 6.423], [0.999, 0.94, 9.331], [6.231, 13.304, 9.387], [10.27, 12.023, 3.152], [0.593, 4.157, 5.79], [10.214, 10.291, 6.865], [14.422, 10.821, 13.211], [4.979, 6.409, 10.974], [10.315, 13.367, 10.952], [6.607, 2.874, 0.915], [3.022, 1.391, 1.785], [7.582, 1.473, 12.452], [1.825, 7.896, 4.331], [11.344, 5.082, 7.527], [8.069, 6.048, 13.294], [3.467, 14.063, 5.655], [11.55, 2.94, 11.715], [13.183, 9.333, 2.132], [2.786, 14.342, 12.389]], "Se": [[12.285, 7.68, 9.25], [3.824, 8.219, 9.505], [2.397, 12.158, 4.18], [0.451, 10.468, 0.931], [6.008, 5.075, 14.529], [13.034, 1.741, 1.895], [12.565, 4.78, 4.665], [0.165, 10.058, 9.133], [12.998, 0.771, 5.822], [12.119, 0.498, 12.922], [8.787, 12.373, 8.911], [8.537, 11.593, 0.927], [2.467, 4.369, 9.711], [5.753, 2.527, 10.927], [4.653, 3.639, 2.497], [3.57, 8.809, 6.058], [11.4, 12.405, 5.886], [7.404, 13.699, 12.685], [5.384, 11.169, 10.744], [12.335, 13.506, 9.311], [2.011, 1.967, 12.204], [10.01, 4.969, 9.944], [9.26, 1.182, 10.316], [3.54, 14.564, 9.878], [2.575, 5.321, 4.492], [5.123, 1.225, 14.259], [9.888, 3.005, 6.683], [1.177, 14.331, 0.621]], "Te": [[1.581, 3.661, 0.844], [8.085, 8.427, 9.665], [9.973, 3.781, 14.128], [5.971, 5.355, 8.024], [9.482, 6.96, 6.42], [13.431, 2.865, 8.949], [2.64, 5.885, 12.667], [4.53, 11.938, 0.262], [8.963, 3.942, 2.848], [5.599, 14.241, 3.583], [14.055, 10.406, 4.522], [8.139, 8.495, 3.779], [5.728, 8.272, 13.106], [13.786, 8.05, 12.909], [14.44, 6.733, 2.108], [3.525, 8.455, 2.094], [9.394, 14.671, 3.503], [0.282, 13.459, 11.284], [4.757, 11.962, 7.325], [6.572, 0.927, 7.197], [0.14, 6.603, 7.208], [2.346, 10.098, 12.664], [5.615, 2.559, 4.807], [12.175, 5.351, 0.577], [7.861, 10.998, 5.216], [12.183, 12.789, 0.919], [11.896, 8.605, 5.327], [9.376, 7.801, 0.273], [11.325, 10.626, 11.769], [0.698, 13.67, 7.277], [6.039, 6.675, 3.811], [2.597, 2.853, 7.586], [13.927, 4.381, 12.705], [1.426, 1.333, 4.19]]}}, "run_times": ["melt and quench on a learned NEP in LAMMPS, and an anneal on PET-MAD-S 1.6, 6 runs (100 atoms): 791 to 1,085 s each on 4 vCPUs (Intel Xeon).", "r²SCAN+rVV10 relaxation in VASP, 6 runs (100 atoms): 1,064 to 2,810 s each on 16 vCPUs (AMD EPYC, Intel Xeon).", "r²SCAN response to a field in VASP, with no result, 3 runs: 163 to 7,848 s each on 16 vCPUs (AMD EPYC, Intel Xeon).", "r²SCAN+rVV10 elastic constants in VASP, 5 runs (100 atoms): 1,185 to 2,194 s each on 16 vCPUs (AMD EPYC, Intel Xeon).", "HSE06 levels in VASP, 4 runs (100 atoms): 222 to 352 s each on 16 vCPUs (AMD EPYC).", "r²SCAN optical spectrum in VASP, 4 runs (100 atoms): 694 to 1,181 s each on 16 vCPUs (AMD EPYC).", "r²SCAN response to a field in VASP (100 atoms): 2,452 s on 16 vCPUs (AMD EPYC).", "r²SCAN+rVV10 force constants in VASP (100 atoms): 863 s on 16 vCPUs (AMD EPYC).", "r²SCAN+rVV10 elastic constants in VASP, with no result: 369 s on 16 vCPUs (AMD EPYC)."]}